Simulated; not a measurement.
{"formula": "Sr2SnN", "space_group": "Cmcm", "property": "Mössbauer parameters", "of": {"nucleus": "119Sn"}, "method": {"name": "r²SCAN+rVV10", "program": "dft", "known_error": "In our tests its isomer shifts missed 27 measured ones by 0.12 mm/s on average, and its splittings were typically a quarter off, and too large for tin(II)."}, "notes": ["The parameters are for atoms at rest. Velocities are for the γ ray of 23.87 keV. The splitting has the sign of eQVzz, for the excited level's tabulated quadrupole moment Q of −132 mb (Stone, IAEA, INDC(NDS)-0833, 2021).", "The isomer shift is against CaSnO₃ or SnO₂, from the density at the nucleus by a straight line that is fitted to the measured shifts of 27 sites. How well it ranks similar crystals hasn't been tested.", "Spin–orbit coupling is left out, which can move the gradients at and beside Sn. In our tests it moved some heavy elements' by next to nothing, and Bi's in Bi₂Se₃ by over half."], "values": {"sites": {"Sn": {"isomer_shift_mm_per_s": 2.33, "quadrupole_splitting_mm_per_s": 0.94, "Vzz_1e21_V_per_m2": -11.2, "asymmetry": 0.29, "Vzz_axis": "along b"}}}, "structure": {"cell": {"a": 3.736, "b": 20.797, "c": 5.19}, "sites": [["Sr", "4c", 0, 0.1142, 0.25], ["Sr", "4c", 0, 0.2834, 0.25], ["Sn", "4c", 0, 0.4602, 0.25], ["N", "4c", 0, 0.6967, 0.25]], "relaxed_in": "r²SCAN+rVV10", "starting_structure": "a calculated one from the Alexandria database"}, "ground_state": {"method": "r²SCAN+rVV10", "program": "dft", "energy_above_hull_meV_per_atom": 78, "magnetic_order": "none"}, "notes_on_the_results": {"notes": ["By Löwdin's projections, Sn's valence shell holds 1.44 s and 2.64 p electrons, of which the p orbital along the axis of Vzz holds 0.96 electrons, and the two across it 0.84 each on average. These counts move charge from anions to cations, so they compare only between sites with like neighbours, and to about 0.03 electron. In our tests an imbalance of under 0.2 electron followed the gradient poorly. In a few test crystals an s electron was worth about +3.6 mm/s of shift, and a p electron −0.4."]}, "run_times": {"this_property": ["r²SCAN+rVV10 single point with electric field gradients, 2 runs (8 atoms): 13 s (960 k-points) and 25 s (2,000 k-points) on 16 vCPUs.", "r²SCAN+rVV10 single point (8 atoms, 450 k-points): 12 s on 16 vCPUs (Intel Xeon).", "Together these used 13 vCPU-minutes."]}}